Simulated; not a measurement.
{"formula": "Zr2Ti5Co2Rh", "space_group": "P4/mbm", "property": "magnetic ground state among collinear orders", "method": {"name": "r²SCAN", "program": "dft", "known_error": "On metals of V to Ni other than oxides and halides in our tests, it told rightly whether a magnet has a net moment or is an antiferromagnet in 82 of 96, made strong magnets' net moments 14% too large on average, and gave moments to 13 of 22 that have no magnetic order. Its competing phases and elements may have used any of our builds. Put on one zero, their energies agreed within 0.13 meV per atom in nine of ten, but about one magnetic run in fifty ended in another state."}, "notes": ["r²SCAN puts the magnetic metals Cr, Fe and Co too low in energy beside many of their compounds, so one that has been made can seem unstable, most of all where that element is among its competing phases."], "structure": {"cell": {"a": 10.326, "c": 3.069}, "sites": [["Zr", "4g", 0.1777, 0.6777, 0], ["Ti", "2c", 0, 0.5, 0.5], ["Ti", "8j", 0.0588, 0.2044, 0.5], ["Co", "4g", 0.3712, 0.8712, 0], ["Rh", "2a", 0, 0, 0]], "relaxed_in": "r²SCAN", "starting_structure": "a calculated one from the Alexandria database"}, "values": {"magnetic_order": "none", "kind_of_order_is_decided_in_this_method": true, "net_moment_μB_per_formula_unit": 0.0}, "ground_state": {"method": "r²SCAN", "program": "dft", "energy_above_hull_meV_per_atom": 57}, "notes_on_the_results": {"notes": ["No lower state came from starting with parallel or opposed spins."]}}